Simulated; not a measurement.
{"formula": "SrLa3MgAlO8", "space_group": "Amm2", "property": "surface energy and band edges", "of": {"face": "(1 0 0)", "terminations": ["half a plane of O, with SrLaAlO2 at 1.31 Å beneath it as cut", "half a plane of O, with La2MgO2 at 1.38 Å beneath it as cut"]}, "method": {"name": "r²SCAN on a slab, with HSE06 for the band edges that are marked so", "program": "dft", "known_error": "In our tests on ten faces, ionisation energies were on average 0.4 eV off in HSE06 and 0.8 in r²SCAN, and up to 1.1 and 1.7 too low (MgO), and seven faces' affinities 0.3 and 0.4 eV off on average, and up to 0.9 and 1.2; the surface energy is untested."}, "notes": ["The band edges are the crystal's own, and leave out the face's states in the gap, which either side may hold.", "The cut leaves half of one plane on each side, and a face that ends in a whole plane can have very different values.", "The cut breaks 17.6 La–O (2.58 to 2.74 Å), 5.9 Sr–O (2.65 to 2.73 Å), 2.9 Al–O (1.85 Å) and 2.9 Mg–O (1.98 Å) bonds per nm², for the two new faces together.", "The slab's two sides differ, so its energy and stress are their means, and any pair of numbers is in the order of the terminations.", "The slab is bare and stoichiometric. A learned potential (PET-OMat) chose its cut and starting positions, from which r²SCAN relaxed it, with its middle held. A reconstruction may have been missed.", "The remaining notes are on the crystal's structure and ground state.", "The gap in r²SCAN is typically 20 to 30% too narrow, by our tests."], "values": {"mean_surface_energy_J_per_m2": 1.27, "ionisation_energy_eV": [5.79, 5.9], "electron_affinity_eV": [2.59, 2.7], "ionisation_energy_hse06_eV": [6.48, 6.6], "electron_affinity_hse06_eV": [2.31, 2.42], "filled_surface_states_above_valence_top_eV": 0.23, "mean_tensile_surface_stress_averaged_over_directions_N_per_m": 1.1, "outer_atoms_move_out_from_slab_middle_A": [{"O": -0.23}, {"O": -0.27}]}, "structure": {"cell": {"a": 5.396, "b": 5.415, "c": 12.601}, "sites": [["Sr", "2a", 0, 0, 0], ["La", "2a", 0, 0, 0.2799], ["La", "2b", 0.5, 0, 0.5041], ["La", "2b", 0.5, 0, 0.7825], ["Mg", "2b", 0.5, 0, 0.1374], ["Al", "2a", 0, 0, 0.6434], ["O", "2a", 0, 0, 0.4734], ["O", "2a", 0, 0, 0.8037], ["O", "2b", 0.5, 0, 0.3171], ["O", "2b", 0.5, 0, 0.968], ["O", "8f", 0.2435, 0.2397, 0.6443]], "relaxed_in": "r²SCAN", "starting_structure": "a calculated one from the Materials Project", "slab": {"atoms": 42, "thickness_A": 16.2, "surface_cell": {"a": 5.41, "b": 6.86, "gamma": 66.7}}}, "ground_state": {"method": "r²SCAN", "program": "dft", "energy_above_hull_meV_per_atom": 5, "magnetic_order": "none"}, "run_times": {"this_property": ["The learned potential PET-OMat, first guess at the structure, which DFT may not use (14 atoms): 14 s on 4 vCPUs (AMD EPYC).", "The learned potential PET-OMat, screening and relaxations of candidate slabs, 5 runs (at most 128 atoms): from 75 s (1 face) to 9.3 min (14 faces) on 16 vCPUs, summing to 17 min.", "r²SCAN single point, 9 runs: from 17 s (14 atoms, 4×4×4 k-mesh) to 4.0 min (84 atoms, 6 k-points, cell with vacuum) on 4 vCPUs (Intel Xeon), summing to 8.2 min.", "r²SCAN single point, 18 runs: from 23 s (84 atoms, 2 k-points, cell with vacuum) to 9.6 min (140 atoms, 48 k-points, cell with vacuum) on 16 vCPUs (Intel Xeon), summing to 42 min.", "r²SCAN relaxation in a fixed cell, 4 runs (cell with vacuum): from 18 s (28 atoms, 9 k-points, 7 steps) to 4.1 min (126 atoms, 6 k-points, 6 steps) on 16 vCPUs, summing to 5.8 min.", "r²SCAN single point with band energies, 2 runs (cell with vacuum): 80 s (42 atoms, 12 k-points, bands at 29 k-points) and 4.9 min (126 atoms, 6 k-points, bands at 14 k-points) on 16 vCPUs (Intel Xeon).", "r²SCAN single point with band energies (14 atoms, 36 k-points, bands at 1 k-point): 12 s on 4 vCPUs (Intel Xeon).", "HSE06 single point with band energies (14 atoms, 36 k-points, bands at 1 k-point): 19 s on 16 vCPUs (Intel Xeon).", "HSE06 single point, 2 runs (cell with vacuum): 62 s (28 atoms, 6 k-points) and 2.5 min (84 atoms, 2 k-points) on 16 vCPUs (Intel Xeon).", "Together these used 21 vCPU-hours.", "These runs were for 7 cuts of its faces together."]}}